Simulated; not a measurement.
{"material": "amorphous Ge₈Se₆₁S₃₁", "nominal_atomic_percent": {"Ge": 8.0, "S": 31.0, "Se": 61.0}, "how_its_cells_were_made": "A learned potential (a NEP) cooled 6 melts of about 100 atoms (starting temperature 1200 K) at 0.7 K/ps, under 0.3 GPa, and another, PET-MAD, annealed them. VASP, in r²SCAN+rVV10 without spin, then relaxed each glass's atoms and volume at 0 K. The melts were cooled under a load, which was chosen to bring six trial glasses near their measured densities. So fast a quench leaves more disorder than a real glass has, and the composition may really crystallise or unmix.", "cell": "Number 5 of 6. One cell's values scatter about the glass's.", "atoms_in_the_cell": {"Ge": 8, "S": 31, "Se": 61}, "structure": {"method": "A learned potential's quench, last relaxed in r²SCAN+rVV10 by our DFT code.", "cubic_cell_side_angstrom": 14.359, "positions_angstrom": {"Ge": [[5.54, 8.3, 1.11], [9.15, 12.19, 7.32], [9.89, 13.0, 3.95], [7.58, 5.27, 11.64], [5.02, 5.17, 13.78], [4.66, 14.33, 4.49], [4.94, 11.2, 3.0], [12.27, 13.35, 6.76]], "S": [[4.63, 8.85, 10.63], [2.94, 13.59, 9.39], [8.58, 4.23, 2.57], [2.61, 0.11, 0.85], [2.77, 6.86, 5.2], [8.38, 13.33, 5.57], [13.96, 3.54, 13.94], [6.9, 4.91, 5.68], [5.42, 1.28, 13.84], [4.6, 10.9, 10.64], [7.39, 9.48, 0.59], [8.51, 12.17, 10.74], [4.57, 7.35, 13.71], [5.13, 14.13, 6.66], [3.92, 9.81, 1.58], [7.56, 7.46, 8.15], [9.07, 11.45, 2.56], [12.73, 7.49, 7.09], [7.14, 4.49, 13.66], [14.0, 1.61, 7.89], [12.41, 11.34, 11.91], [8.67, 7.24, 11.88], [7.7, 1.73, 8.12], [6.84, 2.27, 9.98], [10.7, 13.47, 8.33], [0.17, 2.54, 12.17], [6.43, 0.0, 3.08], [2.88, 4.0, 7.22], [0.4, 9.94, 2.87], [10.49, 13.87, 13.7], [11.08, 5.05, 11.5]], "Se": [[11.33, 0.79, 12.1], [11.34, 6.59, 5.62], [2.3, 5.23, 1.74], [12.09, 3.81, 2.23], [10.36, 0.76, 2.9], [9.32, 3.94, 10.64], [12.66, 2.83, 9.11], [6.49, 10.43, 13.15], [1.0, 5.22, 14.12], [4.29, 4.03, 1.36], [6.42, 14.07, 12.6], [6.01, 1.88, 6.78], [3.36, 11.68, 12.32], [7.95, 5.35, 7.63], [13.61, 0.78, 1.63], [12.37, 9.62, 10.54], [1.7, 12.82, 11.01], [0.01, 9.14, 4.9], [2.19, 8.89, 5.75], [7.33, 12.26, 8.85], [9.27, 0.61, 0.83], [11.47, 9.0, 2.7], [11.87, 12.02, 4.83], [13.54, 4.23, 4.05], [9.42, 8.64, 8.52], [10.04, 10.02, 6.71], [1.31, 12.33, 6.48], [1.47, 1.44, 2.16], [13.44, 10.38, 13.67], [8.16, 3.45, 4.57], [13.86, 12.22, 8.04], [10.42, 5.47, 2.5], [13.08, 1.07, 5.93], [0.08, 9.49, 9.47], [12.56, 7.55, 1.34], [13.86, 12.88, 2.03], [9.46, 7.13, 13.91], [8.2, 10.13, 11.49], [7.36, 8.56, 3.93], [0.6, 8.25, 1.57], [10.8, 10.92, 1.33], [5.55, 5.62, 10.42], [3.2, 12.55, 3.94], [12.18, 6.51, 8.99], [1.21, 7.66, 10.58], [2.97, 11.81, 8.04], [4.01, 4.43, 11.76], [0.58, 12.0, 0.07], [13.84, 4.89, 9.38], [5.98, 6.91, 2.97], [10.88, 5.12, 13.64], [3.28, 1.22, 13.37], [5.99, 12.79, 1.59], [2.22, 2.33, 5.93], [7.92, 1.18, 11.56], [11.96, 4.34, 5.75], [3.88, 2.22, 4.23], [13.72, 0.54, 12.33], [1.56, 5.68, 6.73], [5.92, 10.15, 4.9], [3.11, 7.95, 9.28]]}}, "density": {"method": "The volume that VASP's r²SCAN+rVV10 gave after the learned potential's quench.", "known_error": "It was about 4% under the measured density in 32 chalcogenide glasses and films.", "g_per_cm3": 3.59}, "thermal_conductivity": {"method": "Calculated by the harmonic theory of Allen and Feldman, in r²SCAN+rVV10 without spin, by our plane-wave PAW DFT code. That relaxed the cell's atoms again at its volume, to 0.003 eV/Å, and found its force constants by perturbation theory, at 300 eV and Γ. They were interpolated to 4×4×4 wavevectors, with the long-ranged forces of the Born charges. A mode's diffusivity sums its couplings to the others by the heat flux, and we gave that sum's delta function a Gaussian's standard deviation of 0.43 meV, which is four spacings of the lower half of the modes. The modes have Bose–Einstein statistics, and the structure is frozen at every temperature. Anharmonicity, the long free paths of sound waves, any electrons' heat and a film's interfaces are left out.", "known_error": "It usually reads low, and it failed its check on changes. For about 35 chalcogenide glasses and films at room temperature, it gave a median of about 0.75 of the measured value, and 0.6 to 1.15 for eight in ten. Most bulk selenides read about 0.7, as did Ge₂Sb₂Te₅, the best-measured film, while one laboratory's films and two Te-rich glasses mostly read high. It followed the changes among bulk Ge–Ga–Se glasses, but among like tellurides it did worse than assuming none. Other temperatures are unchecked, and many such glasses soften or crystallise below 600 K.", "at_300_k_w_per_m_k": 0.132, "along_x_y_and_z_at_300_k_w_per_m_k": [0.116, 0.146, 0.135], "by_temperature_w_per_m_k": {"100 K": 0.123, "150 K": 0.128, "200 K": 0.131, "250 K": 0.132, "300 K": 0.132, "400 K": 0.133, "500 K": 0.134, "600 K": 0.134}}, "dielectric_response": {"method": "Perturbation theory in r²SCAN+rVV10 by our DFT code, on one shifted k-point, with the ions' part from the harmonic modes at Γ. One soft mode can dominate that part in a cell.", "known_error": "These weren't checked against measurements, and defect levels in a quenched cell's gap can inflate them. In 99 chalcogenide cells the electronic constant was a median 6% above that of a method in VASP, and the static one 9%.", "electronic_dielectric_constant": 6.12, "static_dielectric_constant": 7.22, "mean_born_charges_e": {"Ge": 2.51, "S": -0.58, "Se": -0.03}}, "run_times": ["r²SCAN+rVV10 relaxation, perturbation theory with a field and Allen–Feldman sums in our DFT code (100 atoms): 836 s on 16 vCPUs (AMD EPYC)."]}